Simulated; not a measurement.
{"formula": "Cs2Ba3(P2O7)2", "space_group": "P2_12_12_1", "property": "relaxed structure and ground state", "method": {"name": "vdW-DF3-opt2", "program": "VASP 6.6.1", "in_general": "The crystal is relaxed with density functional theory in VASP, a plane-wave PAW code, using vdW-DF3-opt2, a nonlocal van der Waals functional, with spin. DFT starts from a learned potential's guess (PET-MAD or PET-OMat) where that lies near the starting structure, and from the starting structure too where the guess goes far. A few collinear magnetic orders are tried wherever a moment survives, and the relaxation keeps the starting symmetry unless such an order lowers it. All this is at 0 K, for perfectly ordered crystals, without zero-point energy, spin–orbit coupling or a Hubbard U. VASP gives the energies, forces and stresses, and our own optimiser moves the atoms and the cell, with the stress corrected for the finite cutoff."}, "structure": {"cell": {"a": 8.998, "b": 9.542, "c": 18.725}, "sites": [["Cs", "4a", 0.0824, 0.1932, 0.1274], ["Cs", "4a", 0.2291, 0.6663, 0.8294], ["Ba", "4a", 0.0615, 0.0283, 0.5089], ["Ba", "4a", 0.0848, 0.142, 0.8855], ["Ba", "4a", 0.2512, 0.6652, 0.1635], ["P", "4a", 0.0237, 0.8731, 0.0113], ["P", "4a", 0.105, 0.955, 0.7132], ["P", "4a", 0.1183, 0.9552, 0.2952], ["P", "4a", 0.2132, 0.5931, 0.493], ["O", "4a", 0.0061, 0.4804, 0.7257], ["O", "4a", 0.0258, 0.3101, 0.5602], ["O", "4a", 0.0386, 0.4853, 0.231], ["O", "4a", 0.0491, 0.761, 0.0681], ["O", "4a", 0.0898, 0.8111, 0.679], ["O", "4a", 0.113, 0.0753, 0.6591], ["O", "4a", 0.1121, 0.72, 0.5039], ["O", "4a", 0.116, 0.4649, 0.4569], ["O", "4a", 0.1449, 0.9954, 0.3737], ["O", "4a", 0.1495, 0.98, 0.0035], ["O", "4a", 0.1679, 0.3869, 0.9353], ["O", "4a", 0.1784, 0.807, 0.2811], ["O", "4a", 0.2213, 0.4628, 0.0628], ["O", "4a", 0.2279, 0.0607, 0.2498]], "relaxed_in": "vdW-DF3-opt2", "starting_structure": "a measured one from the Crystallography Open Database", "before_relaxation": {"space_group": "P2_12_12_1", "cell": {"a": 9.017, "b": 9.606, "c": 18.689}, "sites": [["Cs", "4a", 0.0827, 0.1917, 0.1283], ["Cs", "4a", 0.2325, 0.6683, 0.8304], ["Ba", "4a", 0.0671, 0.0263, 0.5092], ["Ba", "4a", 0.0837, 0.147, 0.8845], ["Ba", "4a", 0.2485, 0.6662, 0.163], ["P", "4a", 0.0193, 0.8733, 0.0101], ["P", "4a", 0.1033, 0.9589, 0.7141], ["P", "4a", 0.1192, 0.9559, 0.2944], ["P", "4a", 0.2122, 0.5924, 0.4945], ["O", "4a", 0.0076, 0.4829, 0.7265], ["O", "4a", 0.0327, 0.3072, 0.5587], ["O", "4a", 0.0329, 0.4915, 0.2318], ["O", "4a", 0.0467, 0.7639, 0.0676], ["O", "4a", 0.0872, 0.817, 0.68], ["O", "4a", 0.1141, 0.0754, 0.6603], ["O", "4a", 0.1149, 0.7193, 0.5041], ["O", "4a", 0.1158, 0.4661, 0.4591], ["O", "4a", 0.1437, 0.9924, 0.3729], ["O", "4a", 0.1456, 0.9754, 0.0007], ["O", "4a", 0.1679, 0.3882, 0.9384], ["O", "4a", 0.1747, 0.8087, 0.2803], ["O", "4a", 0.225, 0.4612, 0.0643], ["O", "4a", 0.2344, 0.0559, 0.2519]]}}, "values": {"volume_Å3_per_atom": 17.47, "density_g_per_cm3": 4.24, "formation_energy_eV_per_atom": -2.774, "band_gap_eV": 4.82, "least_direct_gap_eV": 4.82, "magnetic_order": "none"}, "measured": ["The calculation began from the structure of COD 7037898 (Li et al., Dalton Transactions, 2016, doi:10.1039/c5dt05026j)."], "notes_on_the_results": {"notes": ["Relaxed Cs₂Ba₃(P₂O₇)₂: space group P2_12_12_1, 92 atoms in the primitive cell, 17.47 Å³ per atom, 4.24 g/cm³", "Neighbours: Cs1 has 10 O at 2.93 to 3.53 Å and 3 P (1 at 3.41, 1 at 3.53 and 1 at 3.61 Å) [1 more O at 3.69 Å]. Cs2 has 10 O at 3.03 to 3.53 Å [1 more O at 3.81 Å]. Ba1 has 8 O at 2.60 to 2.98 Å. Ba2 and Ba3 have 7 O at 2.56 to 2.93 Å [more O from 3.47 Å]. P1, P2 and P4 have 4 O at 1.52 to 1.66 Å. P3 has 4 O (1 at 1.52, 2 at 1.54 and 1 at 1.65 Å) and 1 Cs at 3.41 Å. O1, O2, O4, O6 and O11 have 1 P at 1.53 to 1.54 Å, 2 Ba at 2.63 to 2.88 Å and 1 Cs at 3.21 to 3.53 Å. O3 has 1 P at 1.52 Å, 1 Ba at 2.87 Å and 3 Cs (1 at 3.14, 1 at 3.42 and 1 at 3.49 Å). O5 has 1 P at 1.52 Å, 1 Ba at 2.56 Å and 2 Cs at 3.10 and 3.38 Å. O7, O10, O12 and O13 have 1 P at 1.53 to 1.54 Å, 2 Ba at 2.60 to 2.98 Å and 1 Cs at 3.03 to 3.14 Å. O8 and O14 have 2 P at 1.64 to 1.66 Å (131 to 135° apart) and 2 Cs at 2.93 to 3.23 Å. O9 has 1 P at 1.54 Å, 2 Ba at 2.66 and 2.77 Å and 2 Cs at 3.52 and 3.53 Å.", "Formation energy: −2.774 eV per atom, from bcc Cs (space group Im-3m), bcc Ba (space group Im-3m), black P (space group Cmce; measured enthalpies usually start from red P or else from white P, which lies higher) and O₂ molecules.", "Magnetism: no moments survive from a start with parallel spins.", "Band gap (vdW-DF3-opt2): 4.82 eV, direct, at Γ."]}, "run_times": {"this_calculation": ["The learned potential PET-MAD, first guess at the structure, which DFT may not use (92 atoms): 31 s on 4 vCPUs (AMD EPYC).", "VASP, vdW-DF3-opt2 single point, 2 runs (92 atoms): 22 min (4 k-points, spin-polarised, light settings) and 37 min (18 k-points) on 32 vCPUs (AMD EPYC).", "The learned potential PET-OMat, finite-difference Hessian to precondition DFT's relaxation (92 atoms): 37 s on 4 vCPUs (AMD EPYC).", "VASP, vdW-DF3-opt2 relaxation (92 atoms, 4 k-points, 4 steps): 72 min on 32 vCPUs (Intel Xeon).", "VASP, vdW-DF3-opt2 single point with band energies (92 atoms, 8 k-points, bands at 32 k-points): 85 min on 32 vCPUs (AMD EPYC).", "Together these used 115 vCPU-hours."]}}